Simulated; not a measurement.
{"formula": "AuScTe2", "space_group": "Amm2", "property": "plasma frequency and Fermi velocity", "method": {"name": "r²SCAN+rVV10", "program": "The DFT code and BoltzTraP2 26.3.1", "known_error": "In our tests on 28 metals, its plasma frequencies missed the measured ones by 13% in the median and were mostly too high, most of all in the magnets Fe and FeSn, at 1.7 and 2.6 times the measured."}, "notes": ["BoltzTraP2 interpolated the bands from 904 irreducible k-points. The sums over the Fermi surface are at 300 K, without spin–orbit coupling. The plasma frequency is Drude's, unscreened. All electrons are taken to have one mean free path λ, which isn't calculated. Correlations that make electrons heavier are left out."], "caution": "Some of these results are doubtful; see the notes after them.", "values": {"plasma_frequency_eV": 4.9, "rms_fermi_velocity_1e5_m_per_s": 11.3, "resistivity_times_mean_free_path_1e-16_ohm_m2": 23.3, "lowest_plasma_frequency_eV": 0.4, "highest_plasma_frequency_eV": 6.14, "resistivity_times_mean_free_path_along_best_axis_1e-16_ohm_m2": 14.7, "resistivity_times_mean_free_path_along_worst_axis_1e-16_ohm_m2": null}, "structure": {"cell": {"a": 3.979, "b": 3.917, "c": 12.857}, "sites": [["Au", "2a", 0, 0, 0], ["Sc", "2b", 0.5, 0, 0.1814], ["Te", "2a", 0, 0, 0.77], ["Te", "2b", 0.5, 0, 0.5055]], "relaxed_in": "r²SCAN+rVV10", "starting_structure": "a calculated one from the Alexandria database"}, "ground_state": {"method": "r²SCAN+rVV10", "program": "dft", "energy_above_hull_meV_per_atom": 82, "magnetic_order": "none"}, "notes_on_the_results": {"notes": ["The plasma frequency is 6.14 eV along b, 5.85 along a and 0.40 along c, with a root mean square of 4.90. On their own k-mesh, these sums have 0.18 states per eV and atom at the Fermi level.", "The resistivity times λ is 14.7 × 10⁻¹⁶ Ω m² along b, 16.6 along a and 3400 along c, with a harmonic mean of 23.3. A product of over 999 isn't given as a value, since it is only rough, and the k-mesh's noise can make it far too low."]}, "run_times": {"this_property": ["r²SCAN+rVV10 single point with band energies (4 atoms, 450 k-points, bands at 149 k-points): 19 s on 4 vCPUs (AMD EPYC).", "r²SCAN+rVV10 single point with band energies, 4 runs (4 atoms, 450 k-points): from 8 s (bands at 336 k-points) to 14 s (bands at 320 k-points) on 16 vCPUs (AMD EPYC), summing to 46 s.", "BoltzTraP2, band interpolation and Boltzmann transport, 3 runs (4 atoms, 3 bands): from 7 s (149 irreducible k-points) to 9 s (904 irreducible k-points) on 4 vCPUs (AMD EPYC), summing to 23 s.", "Together these used 15 vCPU-minutes."]}}